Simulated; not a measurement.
{"material": "YCu₂ on Ge(001)", "family": "metallic compounds on silicon and germanium", "design": {"semiconductor": "Ge", "face": "(001)", "contact": "YCu2"}, "name": "YCu₂ on Ge(001)", "semiconductor": "Ge", "semiconductor_face": "(001)", "contact": "YCu2", "contact_structure": "relaxed from COD 2310298", "contact_space_group": "Imma", "spin": "none, so any magnetic order is left out", "terminating_element": null, "segregated_element": null, "method": "Periodic cells of alternating semiconductor and contact, each with two interfaces and its own orientation of the contact, which takes the strain. The learned potential PET-MAD chose each cell's endings and arrangement. Our DFT code then relaxed all but the semiconductor's middle in r²SCAN (PAW, 480 eV). A barrier joins r²SCAN's Fermi level to the bulk's HSE06 band edges through the electrostatic potential in that middle, with spin–orbit coupling in the valence edge. It and the interface energy are means of the cell's two interfaces. The interface energy is against the bulk semiconductor and the strained contact, whose strain energy is the learned potential's, at the chemical potentials given, which are in the middle of any range that is left free, and against the pure element for any added atoms. That with no reservoir has each cell at the potentials that favour it least, of those that the two crystals allow. A relaxation has settled once its forces are under 0.12 eV/Å and the next step promises under 0.03 eV, or once they are under 0.35 eV/Å and two steps have gained under 0.03 eV.", "check_against_measurements": {"summary": "This method failed its comparison with measurements on such contacts. Against published barriers of 12 compound contacts on Si and Ge, half of them sputtered nitrides and most with one reading, it was 0.30 eV off (root mean square). The difference between two contacts was 0.36 eV off, which is worse than the 0.26 eV of predicting none, and had the right sign in only 7 of 18 pairs that differ by 0.2 eV or more. Three of the nitrides, including the worst miss, had an amorphous layer at the interface, which the calculation lacks, but it fails without them too. SiGe and interface energies are unchecked. So these values are this method's, and aren't known to be a real contact's.", "properties": {}}, "known_limit": "In the comparison with measurements, six of the seven contacts on Ge whose electron barriers were calculated under 0.35 eV measure 0.49 to 0.60 eV. So a low calculated electron barrier on Ge, or a high one for holes, is probably not a real contact's.", "notes": ["every interface is clean and at 0 K; the search lets the outer 3 to 4 Å of each crystal mix, which for a reactive metal can take up most or all of the contact, as that may be only 11 Å thick", "the search is short and can miss the lowest arrangement, and the barriers have no image lowering or band bending", "the k-mesh is shifted to leave out the zone's centre, so states at a band's very edge aren't sampled; a negative barrier means that the Fermi level lies in the band, and its size is rough", "VASP supplied the band edges' small steps from the k-mesh to the true extrema, and the spin–orbit shift"], "caution": "Some of these results are doubtful; see the notes after them.", "electron_barrier_eV": 0.25, "hole_barrier_eV": 0.4, "hse06_band_gap_eV": 0.65, "interface_energy_J_per_m2": -0.92, "interface_energy_with_no_reservoir_J_per_m2": -0.61, "values_are": "means over the cells", "cells_without_a_result": 0, "barrier_standard_error_eV": 0.19, "barrier_standard_error_is": "from the difference between a cell's two interfaces", "chemical_potentials_against_the_elements_eV": {"Ge": 0.0, "Y": -0.39, "Cu": -0.19}, "cells": [{"contact_face": "(011)", "contact_strains_percent": [5.0, -3.9], "area_angstrom2": 64.4, "formula": "Cu35Ge68Y24", "electron_barrier_eV": 0.25, "hole_barrier_eV": 0.4, "interface_energy_J_per_m2": -0.92, "rough_electron_barriers_at_the_semiconductors_upper_and_lower_faces_from_the_field_in_its_middle_eV": [0.44, 0.06], "k_mesh": [6, 2, 1], "largest_force_eV_per_angstrom": 0.099, "relaxation_settled": true, "thickest_mixed_layer_angstrom": 3.5, "contact_atoms": 59, "contact_atoms_over_3.6_angstrom_from_the_semiconductors": 26, "structure_from_the_learned_potential": {"lattice_angstrom": [[4.013, 4.013, 0.0], [-8.027, 8.027, 0.0], [3.923, -0.312, 40.388]], "species": ["Cu", "Cu", "Cu", "Cu", "Y", "Cu", "Y", "Y", "Cu", "Ge", "Ge", "Y", "Ge", "Y", "Cu", "Cu", "Ge", "Y", "Y", "Y", "Ge", "Ge", "Ge", "Ge", "Ge", "Ge", "Ge", "Ge", "Ge", "Ge", "Ge", "Ge", "Ge", "Ge", "Ge", "Ge", "Ge", "Ge", "Ge", "Ge", "Ge", "Ge", "Ge", "Ge", "Ge", "Ge", "Ge", "Ge", "Ge", "Ge", "Ge", "Ge", "Ge", "Ge", "Ge", "Ge", "Ge", "Ge", "Ge", "Ge", "Ge", "Ge", "Ge", "Ge", "Ge", "Ge", "Ge", "Ge", "Ge", "Ge", "Ge", "Ge", "Ge", "Ge", "Ge", "Ge", "Ge", "Ge", "Ge", "Y", "Y", "Y", "Y", "Ge", "Cu", "Cu", "Ge", "Cu", "Cu", "Ge", "Cu", "Cu", "Ge", "Ge", "Y", "Y", "Cu", "Y", "Cu", "Cu", "Y", "Y", "Y", "Cu", "Cu", "Cu", "Cu", "Cu", "Cu", "Cu", "Cu", "Cu", "Cu", "Cu", "Cu", "Y", "Y", "Y", "Y", "Y", "Y", "Cu", "Cu", "Cu", "Cu", "Cu", "Cu"], "cartesian_positions_angstrom": [[1.993, 2.621, -16.237], [-2.101, 4.03, -16.049], [-1.905, 9.099, -15.858], [-0.308, 2.501, -15.468], [-7.164, 7.767, -15.285], [-4.393, 9.071, -15.25], [-3.177, 6.474, -15.13], [0.631, 5.606, -15.068], [0.098, 8.059, -13.624], [-1.402, 3.888, -13.594], [-0.847, 1.169, -13.522], [1.809, 2.621, -13.415], [-5.312, 7.894, -13.087], [-2.529, 9.12, -12.869], [-1.22, 6.232, -12.598], [1.438, 6.153, -12.219], [-3.71, 6.255, -12.218], [0.251, 0.214, -11.078], [-0.042, 4.055, -10.796], [0.031, 7.933, -10.535], [-5.679, 10.155, -10.385], [-2.118, 6.102, -10.116], [-2.085, 10.018, -10.157], [-1.874, 1.966, -9.891], [-5.898, 8.09, -8.744], [2.06, 3.896, -8.554], [-2.14, 8.105, -8.541], [-1.975, 4.039, -8.417], [-7.928, 8.039, -7.203], [-0.063, 8.023, -7.103], [-4.076, 8.045, -7.098], [0.066, 4.0, -7.065], [0.002, 1.97, -5.686], [0.006, 6.022, -5.669], [-4.026, 6.026, -5.686], [-4.004, 10.071, -5.702], [-2.007, 10.033, -4.257], [2.007, 2.007, -4.257], [2.007, 6.02, -4.257], [-2.007, 6.02, -4.257], [-6.02, 8.027, -2.838], [2.007, 4.013, -2.838], [-2.007, 4.013, -2.838], [-2.007, 8.027, -2.838], [0.0, 8.027, -1.419], [-4.013, 8.027, -1.419], [4.013, 4.013, -1.419], [0.0, 4.013, -1.419], [-4.013, 6.02, 0.0], [-4.013, 10.033, 0.0], [0.0, 2.007, 0.0], [0.0, 6.02, 0.0], [2.007, 6.02, 1.419], [-2.007, 6.02, 1.419], [-2.007, 10.033, 1.419], [2.007, 2.007, 1.419], [-2.007, 4.013, 2.838], [-2.007, 8.027, 2.838], [-6.02, 8.027, 2.838], [2.007, 4.013, 2.838], [4.013, 4.013, 4.257], [0.0, 4.013, 4.257], [0.0, 8.027, 4.257], [-4.013, 8.027, 4.257], [-0.001, 2.018, 5.659], [-0.019, 6.022, 5.707], [-4.008, 6.018, 5.713], [-3.995, 10.02, 5.662], [-6.012, 10.009, 7.049], [-1.989, 2.098, 7.102], [-2.026, 9.921, 7.132], [-2.013, 6.036, 7.197], [2.06, 4.026, 8.411], [-6.066, 7.982, 8.461], [-2.215, 4.033, 8.652], [-1.91, 8.004, 8.738], [0.056, 4.102, 9.888], [-4.164, 7.806, 9.993], [-4.014, 11.961, 9.961], [1.938, 2.03, 10.967], [-1.944, 2.058, 10.9], [-2.019, 5.947, 11.062], [-2.2, 9.861, 11.131], [0.039, 7.903, 11.744], [-4.299, 7.95, 12.397], [0.114, 0.134, 12.368], [0.107, 4.284, 12.571], [-4.044, 5.702, 13.226], [-1.81, 7.85, 13.265], [-4.465, 10.078, 13.384], [-0.679, 2.218, 13.356], [2.136, 4.179, 13.954], [-6.013, 6.823, 14.176], [-2.009, 5.696, 14.449], [0.785, 6.821, 14.598], [1.138, 1.508, 15.182], [-0.313, 4.033, 15.102], [-3.42, 8.153, 15.458], [-4.486, 5.303, 15.526], [-4.247, 10.978, 15.553], [-6.108, 6.784, 17.463], [-2.064, 5.368, 17.334], [1.893, 4.24, 17.199], [-4.893, 9.647, 17.57], [-0.94, 8.19, 17.553], [-0.822, 2.854, 17.238], [0.807, 1.368, 18.252], [-3.244, 8.002, 18.375], [0.845, 6.724, 18.15], [-4.146, 11.331, 19.354], [-4.137, 5.903, 19.381], [-0.097, 4.608, 19.301], [1.566, 3.052, 20.126], [-2.464, 9.766, 20.238], [-2.419, 4.417, 20.191], [-1.274, 1.871, 20.162], [-5.252, 8.515, 20.378], [-1.213, 7.178, 20.281], [-4.134, 11.25, 22.28], [-4.003, 5.726, 22.341], [-0.138, 4.423, 22.287], [1.114, 1.964, 22.418], [-2.894, 8.592, 22.402], [-2.927, 3.18, 22.349], [-1.274, 1.689, 23.117], [-5.26, 8.464, 23.305], [-1.202, 6.966, 23.222]]}, "structure_relaxed_in_r2scan": {"lattice_angstrom": [[4.013, 4.013, 0.0], [-8.027, 8.027, 0.0], [3.909, -0.31, 40.394]], "species": ["Cu", "Cu", "Cu", "Cu", "Y", "Cu", "Y", "Y", "Cu", "Ge", "Ge", "Y", "Ge", "Y", "Cu", "Cu", "Ge", "Y", "Y", "Y", "Ge", "Ge", "Ge", "Ge", "Ge", "Ge", "Ge", "Ge", "Ge", "Ge", "Ge", "Ge", "Ge", "Ge", "Ge", "Ge", "Ge", "Ge", "Ge", "Ge", "Ge", "Ge", "Ge", "Ge", "Ge", "Ge", "Ge", "Ge", "Ge", "Ge", "Ge", "Ge", "Ge", "Ge", "Ge", "Ge", "Ge", "Ge", "Ge", "Ge", "Ge", "Ge", "Ge", "Ge", "Ge", "Ge", "Ge", "Ge", "Ge", "Ge", "Ge", "Ge", "Ge", "Ge", "Ge", "Ge", "Ge", "Ge", "Ge", "Y", "Y", "Y", "Y", "Ge", "Cu", "Cu", "Ge", "Cu", "Cu", "Ge", "Cu", "Cu", "Ge", "Ge", "Y", "Y", "Cu", "Y", "Cu", "Cu", "Y", "Y", "Y", "Cu", "Cu", "Cu", "Cu", "Cu", "Cu", "Cu", "Cu", "Cu", "Cu", "Cu", "Cu", "Y", "Y", "Y", "Y", "Y", "Y", "Cu", "Cu", "Cu", "Cu", "Cu", "Cu"], "cartesian_positions_angstrom": [[1.988, 2.581, -16.213], [-2.077, 4.061, -15.993], [-1.918, 9.07, -15.863], [-0.323, 2.468, -15.452], [-7.129, 7.743, -15.242], [-4.38, 9.094, -15.177], [-3.198, 6.497, -15.083], [0.59, 5.617, -15.026], [0.139, 8.07, -13.586], [-1.38, 3.9, -13.575], [-0.853, 1.125, -13.513], [1.798, 2.596, -13.368], [-5.287, 7.923, -12.998], [-2.474, 9.144, -12.843], [-1.22, 6.272, -12.578], [1.439, 6.173, -12.227], [-3.662, 6.261, -12.171], [0.248, 0.182, -11.089], [-0.046, 4.047, -10.832], [0.043, 7.942, -10.51], [-5.685, 10.152, -10.382], [-2.072, 6.081, -10.114], [-2.093, 10.008, -10.087], [-1.857, 1.958, -9.897], [-5.889, 8.089, -8.72], [2.037, 3.902, -8.555], [-2.152, 8.076, -8.516], [-1.976, 4.007, -8.403], [-7.941, 8.04, -7.21], [-0.073, 8.027, -7.101], [-4.081, 8.04, -7.065], [0.066, 4.01, -7.042], [-0.002, 1.964, -5.69], [-0.001, 6.033, -5.667], [-4.033, 6.019, -5.677], [-3.999, 10.078, -5.7], [-2.007, 10.033, -4.257], [2.007, 2.007, -4.257], [2.007, 6.02, -4.257], [-2.007, 6.02, -4.257], [-6.02, 8.027, -2.838], [2.007, 4.013, -2.838], [-2.007, 4.013, -2.838], [-2.007, 8.027, -2.838], [0.0, 8.027, -1.419], [-4.013, 8.027, -1.419], [4.013, 4.013, -1.419], [0.0, 4.013, -1.419], [-4.013, 6.02, 0.0], [-4.013, 10.033, 0.0], [0.0, 2.007, 0.0], [0.0, 6.02, 0.0], [2.007, 6.02, 1.419], [-2.007, 6.02, 1.419], [-2.007, 10.033, 1.419], [2.007, 2.007, 1.419], [-2.007, 4.013, 2.838], [-2.007, 8.027, 2.838], [-6.02, 8.027, 2.838], [2.007, 4.013, 2.838], [4.013, 4.013, 4.257], [0.0, 4.013, 4.257], [0.0, 8.027, 4.257], [-4.013, 8.027, 4.257], [-0.009, 2.016, 5.662], [-0.022, 6.018, 5.7], [-4.009, 6.016, 5.704], [-3.992, 10.021, 5.657], [-6.011, 10.009, 7.039], [-2.001, 2.093, 7.099], [-2.024, 9.919, 7.116], [-2.014, 6.026, 7.168], [2.073, 4.014, 8.425], [-6.062, 7.978, 8.448], [-2.25, 4.028, 8.634], [-1.895, 7.992, 8.703], [0.027, 4.057, 9.839], [-4.147, 7.829, 9.952], [-3.988, 11.958, 9.969], [1.962, 2.049, 10.986], [-1.956, 2.016, 10.886], [-2.003, 5.917, 11.067], [-2.176, 9.841, 11.095], [0.051, 7.881, 11.771], [-4.302, 7.93, 12.337], [0.165, 0.098, 12.379], [0.183, 4.244, 12.48], [-4.067, 5.696, 13.226], [-1.844, 7.854, 13.228], [-4.386, 10.021, 13.372], [-0.637, 2.209, 13.312], [2.156, 4.194, 13.966], [-6.017, 6.919, 14.039], [-2.022, 5.726, 14.422], [0.768, 6.831, 14.616], [1.129, 1.518, 15.169], [-0.326, 4.042, 15.054], [-3.405, 8.151, 15.469], [-4.554, 5.366, 15.52], [-4.26, 10.977, 15.516], [-6.125, 6.82, 17.493], [-2.058, 5.387, 17.304], [1.898, 4.249, 17.171], [-4.892, 9.652, 17.558], [-0.954, 8.193, 17.515], [-0.844, 2.847, 17.179], [0.813, 1.413, 18.215], [-3.251, 8.04, 18.387], [0.833, 6.731, 18.104], [-4.142, 11.334, 19.376], [-4.138, 5.938, 19.412], [-0.093, 4.613, 19.289], [1.584, 3.112, 20.17], [-2.453, 9.805, 20.29], [-2.437, 4.414, 20.173], [-1.227, 1.896, 20.146], [-5.254, 8.556, 20.406], [-1.25, 7.181, 20.276], [-4.153, 11.288, 22.32], [-4.011, 5.685, 22.379], [-0.111, 4.425, 22.304], [1.132, 1.97, 22.476], [-2.918, 8.567, 22.412], [-2.935, 3.149, 22.331], [-1.276, 1.725, 23.153], [-5.267, 8.438, 23.318], [-1.209, 6.973, 23.232]]}}], "notes_on_the_results": {"notes": ["at electron barriers under 0.28 eV the Fermi level is inside r²SCAN's own conduction band, whose electrons may hold the barrier up", "in its cell the two crystals have mixed, so the interface isn't abrupt: the barrier there is that of the mixed layer found, and not of the contact's own crystal and face, and the interface energy includes the heat of that reaction, as far as this thin cell and short search let it go", "the search could add or remove atoms at the chemical potentials given, as if from a reservoir, and the interface energy includes what that gained; had the two crystals been their only source, with pure elements left over, the same cells would give −0.61 J/m², or less if those elements reacted in turn"]}, "run_times": ["structure search with the learned potential PET-MAD (127 atoms): 812 s on 16 vCPUs (AMD EPYC).", "r²SCAN relaxation in our DFT code (127 atoms): 175 s on 16 vCPUs (AMD EPYC).", "r²SCAN single point in our DFT code (127 atoms): 1,044 s on 16 vCPUs (AMD EPYC)."]}